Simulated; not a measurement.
{"formula": "NaLaNb4O12", "space_group": "I4/mmm", "property": "relaxed structure and formation energy", "method": {"name": "r²SCAN", "program": "dft", "known_error": "On oxides and halides in our tests, it missed measured formation enthalpies by 0.07 eV per atom and volumes by 1% on average. Its competing phases and elements may have used any of our builds. Put on one zero, their energies agreed within 0.13 meV per atom in nine of ten, but about one magnetic run in fifty ended in another state."}, "notes": ["A learned potential took the relaxation's first steps, and DFT finished it. No distortion of lower symmetry was looked for, except any that an order of spins or orbitals brings, so the crystal may be unstable against one.", "The hull is built from a list of measured and predicted phases of these elements, in the same method. Most of those were relaxed by a learned potential and then loosely by DFT, which in a few left the potential's cell as it was.", "In our tests the cohesive energies of 22 transition metals missed by 0.4 eV per atom on average, and a compound carries its elements' errors in proportion.", "A label such as O1 counts that element's sites, in the structure's order.", "The formation energy is relative to bcc Na, double hcp La, bcc Nb and O₂ molecules.", "Our list of phases has no other structure of this formula, so none was compared.", "The relaxed crystal is itself among the listed phases, one from the Materials Project.", "The gap in r²SCAN is typically 20 to 30% too narrow, by our tests."], "caution": "Some of these results are doubtful; see the notes after them.", "values": {"formation_energy_eV_per_atom": -3.005, "energy_above_hull_meV_per_atom": 35, "cohesive_energy_eV_per_atom": 6.61, "band_gap_eV": 1.9, "density_g_per_cm3": 4.93, "volume_Å3_per_atom": 13.57, "magnetic_order": "none", "dimensions_of_bonding": 3, "is_polar": false, "nearest_neighbours_Å": {"Nb–O": 1.91, "La–O": 2.65, "Na–O": 2.71}, "neighbours": {"Na": "12 O (8 at 2.71 and 4 at 2.77 Å) [NaO₁₂ cuboctahedron]", "La": "12 O (8 at 2.65 and 4 at 2.77 Å) [LaO₁₂ cuboctahedron]", "Nb": "6 O (1 at 1.91, 4 at 1.97 and 1 at 2.06 Å) [NbO₆ octahedron, angles 83 to 97°]", "O1": "2 Nb at 2.06 Å (180° apart), 2 Na at 2.77 Å and 2 La at 2.77 Å", "O2": "2 Nb at 1.91 Å (180° apart)", "O3": "2 Nb at 1.97 Å (166° apart), 1 La at 2.65 Å and 1 Na at 2.71 Å"}, "shortest_distances_of_other_pairs_Å": {"Na–Nb": 3.45, "La–Nb": 3.45, "Nb–Nb": 3.83, "Na–La": 3.92}, "lowest_mixture_of_other_formulas": [{"formula": "NaNb3O8", "space_group": "P2_1/c", "share_of_atoms": 0.667, "formation_energy_eV_per_atom": -2.847, "structure_is_by_analogy": true}, {"formula": "LaNbO4", "space_group": "C2/c", "share_of_atoms": 0.333, "formation_energy_eV_per_atom": -3.424, "structure_is_from": "the Materials Project"}], "energy_above_that_mixture_meV_per_atom": 35}, "structure": {"cell": {"a": 5.545, "c": 15.885}, "sites": [["Na", "2a", 0, 0, 0], ["La", "2b", 0, 0, 0.5], ["Nb", "8g", 0, 0.5, 0.1296], ["O", "4c", 0, 0.5, 0], ["O", "4d", 0, 0.5, 0.25], ["O", "16m", 0.2444, 0.2444, 0.3849]], "relaxed_in": "r²SCAN", "before_relaxation": {"source": "a calculated one from the Materials Project", "space_group": "I4/mmm", "cell": {"a": 5.633, "c": 16.069}, "sites": [["Na", "2a", 0, 0, 0], ["La", "2b", 0, 0, 0.5], ["Nb", "8g", 0, 0.5, 0.1292], ["O", "4c", 0, 0.5, 0], ["O", "4d", 0, 0.5, 0.25], ["O", "16m", 0.2433, 0.2433, 0.386]]}}, "notes_on_the_results": {"notes": ["Through its 12 O, Na shares faces with 4 La and 8 Nb, and corners with 4 Na. Through its 12 O, La shares faces with 4 Na and 8 Nb, and corners with 4 La. Through its 6 O, Nb shares faces with 2 Na and 2 La, and corners with 6 Nb (Nb–O–Nb 166 to 180°).", "No moments survive from a start with parallel spins.", "Whether the band gap is direct is left open, since the calculated cell is nearly 4 copies of a smaller one, whose bands it folds together."]}, "run_times": {"relaxation_and_ground_state": ["r²SCAN single point, 2 runs (18 atoms): 9 s (147 k-points) and 13 s (32 k-points, spin-polarised) on 4 vCPUs (Intel Xeon).", "r²SCAN relaxation (18 atoms, 32 k-points, 6 steps): 14 s on 4 vCPUs (Intel Xeon).", "r²SCAN single point with band energies, 3 runs (18 atoms, 32 k-points): from 9 s (bands at 10 k-points) to 13 s (bands at 31 k-points) on 4 vCPUs, summing to 35 s.", "Together these used 4.7 vCPU-minutes."]}}